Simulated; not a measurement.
{"formula": "Zn8Se7S", "space_group": "F-43m", "property": "barrier to an ion's migration", "of": {"ion": "Zn", "charge": 2, "mechanism": "vacancy", "path": "the easiest"}, "method": {"name": "r²SCAN in a supercell, on paths from nudged elastic bands in the learned potential PET-MAD", "program": "The DFT code, with UPET 0.3.1 and ASE 3.30 for the paths", "known_error": "For doubly charged ions in crystals without moments we have compared only four barriers with measurements, which plain r²SCAN missed by 0.1 to 0.3 eV, three of them too low."}, "notes": ["The barrier is the least energy, above the lowest form of one isolated vacancy, at which the hops that were found join into an endless path. The energy to make the vacancy, its binding to other defects, and zero-point motion are left out.", "The supercell has 64 atoms and repeats every 11.3 Å, with the crystal's lattice held. The vacancy is made by removing Zn²⁺, against a uniform background charge, so no polaron goes with it.", "The potential's own values, the neighbours at the saddle and the size corrections come from structures that the learned potential PET-MAD relaxed and DFT didn't. The potential was trained on r²SCAN, and has no notion of charge.", "Each energy has its own size correction, for the strain between the defect and its periodic copies, which the potential finds in a cell of 256 atoms. By a sum over point charges, the charge's interaction with its copies makes the barrier too high by about 0.6 eV divided by the static permittivity, which wasn't calculated.", "An element's sites are numbered in the order in which the structure lists them.", "Fixed settings of the search for hops, unless a run says otherwise: BFGS relaxes the defect's forms to 0.015 eV/Å or for 150 steps, whichever comes first. A band starts with 5 to 9 images between its ends, and has springs of 1 eV/Å² and the improved tangent. FIRE moves it to 0.3 eV/Å or for 25 steps, and then, with its top image climbing and looser limits for the others, to 0.04 eV/Å or for 80 steps. A band that passes a resting place is split there. A top image that hasn't settled is then moved on its own, by BFGS. A hop is given up if its ends relax to other places, if over 0.12 eV/Å is left on its top image, or if an atom jumps over 2.2 Å between images. In a larger cell BFGS relaxes each form and saddle to 0.01 eV/Å or for 110 steps, with a saddle kept from moving along its band. Any band still running 120 minutes into the search is stopped, and so is any relaxation at 180 minutes.", "Fixed settings of DFT's correction of a hop: it takes up to 10 quasi-Newton steps, which start from the potential's force constants and move no atom over 0.2 Å. They end once the next is predicted to change the energy by under 0.02 eV, or 0.06 after the last that is allowed, and that change is added. A saddle whose first forces reach 0.15 eV/Å (rms) is also tested by a step off it, if any step is left.", "The remaining notes are on the crystal's structure and ground state.", "The gap in r²SCAN is typically 20 to 30% too narrow, by our tests."], "caution": "Some of these results are doubtful; see the notes after them.", "values": {"barrier_eV": 1.16, "path_crosses_the_crystal": "in all three directions", "hops_calculated_in_DFT": [{"between": "Zn2 and Zn2", "length_Å": 3.87, "direction": "along ⟨110⟩", "saddle_above_the_lowest_form_eV": 1.14}, {"between": "Zn2 and Zn2", "length_Å": 4.09, "direction": "along ⟨110⟩", "saddle_above_the_lowest_form_eV": 1.16}, {"between": "Zn1 and Zn1", "length_Å": 3.98, "direction": "along ⟨110⟩", "saddle_above_the_lowest_form_eV": 1.31}, {"between": "Zn1 and Zn1", "length_Å": 3.99, "direction": "along ⟨110⟩", "saddle_above_the_lowest_form_eV": 1.41}], "energy_above_the_lowest_form_eV": {"Zn2": 0.0, "Zn1": 0.08}, "neighbours_of_the_moving_ion": {"at_the_limiting_saddle": "2 Se at 2.33 to 2.71 Å, 3 more Se at 2.74 to 2.77 Å and 2 Zn at 3.15 Å", "nearest_other_atom_there": "Se at 3.56 Å", "nearest_Se_there_had_they_not_moved": "2.10 to 2.86 Å", "nearest_Se_when_it_is_on_its_lattice_site": "3 at 2.46 Å"}, "size_correction_in_the_barrier_eV": -0.06, "by_the_learned_potential_alone": {"barrier_eV": 1.24, "energies_along_the_limiting_hop_without_size_correction_eV": [0.0, 0.25, 0.68, 1.13, 1.3, 1.06, 0.62, 0.25, 0.0], "limiting_hop_bows_by_Å": 0.8}}, "structure": {"cell": {"a": 11.264}, "sites": [["Zn", "16e", 0.1252, 0.1252, 0.1252], ["Zn", "16e", 0.6216, 0.6216, 0.6216], ["Se", "4a", 0, 0, 0], ["Se", "24g", 0.5006, 0.25, 0.25], ["S", "4b", 0.5, 0.5, 0.5]], "relaxed_in": "r²SCAN", "starting_structure": "an ordered model of a disordered alloy, made by putting other elements into a structure from the Materials Project or the Crystallography Open Database and relaxing it with the learned potential PET-OMat"}, "ground_state": {"method": "r²SCAN", "program": "dft", "energy_above_hull_meV_per_atom": 5, "magnetic_order": "none"}, "notes_on_the_results": {"notes": ["As the potential relaxes it, without DFT, the vacancy is lowest at Zn2. It is 0.06 eV higher at Zn1.", "For the lowest vacancy, the limiting saddle, the other form and 1 of the other saddles, DFT's energy is that of a structure which the potential relaxed and DFT didn't, since DFT's forces on it were already small.", "On the potential's vacancy and saddle, r²SCAN found forces of 0.06 eV/Å (rms), so small that the energy to be gained by relaxing was only estimated.", "In the supercell the potential has 1.30 eV for the saddle that limits its own easiest path, and on the same structures, with no atom moved, a second potential, PET-OMat, has 1.19 eV.", "The search follows a limited number of forms and hops, and can miss a lower path. Of 7 candidate hops, 5 were followed to a saddle."]}, "run_times": {"this_property": ["The learned potential PET-MAD, relaxations and nudged elastic bands for a vacancy's hops (63 atoms, at least 5 paths, minima and saddles relaxed again with 255 atoms): 2.5 min on 16 vCPUs (Intel Xeon).", "The learned potential PET-MAD, finite-difference Hessian to precondition DFT's steps, 6 runs (63 atoms): 45 to 66 s each on 4 vCPUs, summing to 5.8 min.", "r²SCAN single point, 8 runs (63 atoms, 1 k-point, charged cell): 31 to 43 s each on 4 vCPUs (AMD EPYC), summing to 5.2 min.", "Together these used 85 vCPU-minutes."]}}